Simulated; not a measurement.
{"property": "binding energies and charge levels of a defect pair", "host": "β-Ga₂O₃", "formula": "Ga2O3", "space_group": "C2/m", "defect": "In on a site of Ga next to Ti on a site of Ga", "symbol": "In_Ga–Ti_Ga", "method": "The defects' values and the gaps are calculated by DFT, and not measured. The main ones are the hybrid HSE06's, with PBE0's and r²SCAN's beside them where those were obtained. The program is the DFT code, a plane-wave PAW code, at 420 eV, with one mean-value k-point in each supercell. In every functional the cell is held at r²SCAN's lattice, and the host's sites and the distances between them are r²SCAN's. At each charge r²SCAN relaxed many starts in the small cell (sites, bonds made or broken, spins and random moves), and the best of those in the main cell. HSE06 then relaxed the best few at the charges that might be stable, with further starts where a carrier might settle on one atom. PBE0, whose gap is wider, relaxed HSE06's lowest states again. Charged cells have Kumagai and Oba's correction (Phys. Rev. B 89, 195205), by our own code, with the static permittivity. Band edges are the perfect crystal's in the same functional, a hybrid's from a coarse mesh plus r²SCAN's change to a fine one, and they aren't shifted to the measured gap. As a check of the size, r²SCAN's lowest structures were relaxed again in the large cell. There is no spin–orbit coupling, dispersion term or vibrational energy. Each run's spin is collinear and fixed. Open shells with no net spin were tried only on dangling bonds in a covalent crystal, or where some moments had turned over by themselves. Holes on separate anions were mostly tried only with parallel spins, so their net spin is undecided.", "known_error": "Against 60 measured levels of pairs, most of them in Si and none a deep one in an oxide, this method's HSE06 missed by 0.09 eV on average and by at most 0.42, so close levels or spins may be in the wrong order, and 14 of the 60 came out metastable or at or beyond a band's edge. Against 18 measured binding energies HSE06 missed by 0.21 eV on average and by at most 0.74, nearly always binding too strongly. Other functionals' values weren't checked against measurements. Levels in wide-gap oxides and nitrides are probably less sure, since they move with the share of exact exchange. The large cell moved about 95% of r²SCAN's levels and bindings by 0.09 eV or less, though it tends to move a layered host's further. Searching 61 defects again, with three times the random moves, found a lower state in HSE06 for 5 of them, by 0.2 to 0.5 eV, and at 7 of 183 stable charges.", "definitions": "The two parts are nearest neighbours of their kinds of site, and an interstitial lies beside its partner or on an atom beside it. A binding energy is the separate parts' energy less the pair's, so it's positive where they attract. At a fixed charge the parts share it in the cheapest way that their counted states allow, which may leave a hole (h⁺) or an electron (e⁻) to the crystal. At a given Fermi level each has its own stable charge, and electrons come and go at that level. A neutral defect is the lowest of its neutral state and its charged ones with their carriers given to the crystal, at the band's edge or self-trapped. Each charge has the lowest sites, shape and spin that were found for it, so a level may join states on unlike sites. Levels are thermodynamic. Stable charges, structures and unlabelled values are HSE06's. A level at or just beyond an edge is of a localised state, and may lie inside the real gap, above all where HSE06's is too narrow. Another functional's values are for the same charges, from its own valence band, and may lie outside its own gap. They're left out where no such state was obtained in it, or its lowest isn't counted. A state isn't counted if a carrier has over 30% of its weight spread on the far half of the atoms, so shallow, hydrogen-like levels are missing, and such a donor or acceptor shows as charged across the gap. Nor is one in which the host breaks down at an extreme charge, by joining its anions with more holes than the parts bring or by further atoms leaving their sites, though most that have a milder charge's shape do count, as do most pairs with v_O at +2. Such states weren't searched in full. A state's energy is its cell's less the perfect cell's, with its electrons exchanged at the valence band's top and no reservoir for its atoms. Its nearest atoms are in Å from its middle. An atom's moment is the spin in its share of the cell, which can be a neighbour's dangling bond's. A small v is a vacancy.", "band_gap_eV": {"HSE06": 4.18, "PBE0": 4.9, "r2SCAN": 3.03}, "binding_energies": {"at_fixed_charge": [{"reaction": "In_Ga(0) + Ti_Ga(+1) → In_Ga–Ti_Ga(+1)", "binding_eV": {"HSE06": 0.03, "PBE0": 0.03, "r2SCAN": 0.03, "r2SCAN_in_the_large_cell": 0.04}}, {"reaction": "In_Ga(0) + Ti_Ga(0) → In_Ga–Ti_Ga(0)", "binding_eV": {"HSE06": 0.01, "PBE0": 0.01, "r2SCAN": 0.02, "r2SCAN_in_the_large_cell": 0.02}}], "by_fermi_level_in_HSE06": [{"fermi_level": "the host's own trapped hole's", "reaction": "In_Ga(0) + Ti_Ga(+1) → In_Ga–Ti_Ga(+1)", "binding_eV": {"HSE06": 0.03}}, {"fermi_level": "mid-gap", "reaction": "In_Ga(0) + Ti_Ga(+1) → In_Ga–Ti_Ga(+1)", "binding_eV": {"HSE06": 0.03}}, {"fermi_level": "the conduction band's bottom", "reaction": "In_Ga(0) + Ti_Ga(0) → In_Ga–Ti_Ga(0)", "binding_eV": {"HSE06": 0.01}}], "between_neutral_defects_in_HSE06": {"binding_eV": {"HSE06": 0.01}, "with_their_carriers_in_the_crystal": []}}, "stable_charges_in_HSE06": [1, 0], "charge_transition_levels": [{"transition": "(+1/0)", "above_valence_band_eV": {"HSE06": 3.54, "PBE0": 3.92, "r2SCAN": 3.01, "r2SCAN_in_the_large_cell": 3.01}, "below_conduction_band_in_HSE06_eV": 0.64}], "parts_alone": {"In_Ga": {"stable_charges_in_HSE06": [0], "charge_transition_levels": []}, "Ti_Ga": {"stable_charges_in_HSE06": [1, 0], "charge_transition_levels": [{"transition": "(+1/0)", "above_valence_band_eV": {"HSE06": 3.52, "PBE0": 3.9, "r2SCAN": 2.99, "r2SCAN_in_the_large_cell": 2.99}, "below_conduction_band_in_HSE06_eV": 0.66}]}}, "states": [{"method": "HSE06", "charge": 1, "stable_for_fermi_levels_eV": [0.0, 3.54], "net_spin_μB": 0, "structure": "One In lies on a 6-fold site of Ga, with 6 O at 2.06 to 2.22 Å. One Ti lies on a 6-fold site of Ga, with 6 O at 1.86 to 2.09 Å. Those two atoms are 3.12 Å apart.", "energy_eV": {"HSE06": -539.054}, "of_which_Kumagai_Oba_correction_eV": 0.245, "nearest_atoms": ["In -0.01 -1.56 0.02", "Ti 0.01 1.56 -0.02", "O 0.35 0.18 -1.21", "O 0.31 3.03 -1.14", "O -1.90 1.51 -0.30", "O 1.90 1.53 0.68", "O -2.03 -1.52 -0.35", "O -0.16 3.03 1.43", "O 0.41 -3.19 -1.19", "O -0.14 0.11 1.47", "O 1.99 -1.50 0.76", "O -0.13 -3.15 1.50"], "next_state_found": {"method": "HSE06", "higher_by_eV": {"HSE06": 0.29}, "net_spin_μB": 0, "structure": "One In lies on a 6-fold site of Ga, with 6 O at 2.08 to 2.19 Å. One Ti lies on a 4-fold site of Ga, with 4 O at 1.79 to 1.84 Å. Those two atoms are 3.45 Å apart."}}, {"method": "HSE06", "charge": 0, "stable_for_fermi_levels_eV": [3.54, 4.18], "net_spin_μB": 1, "structure": "One In lies on a 6-fold site of Ga, with 6 O at 2.07 to 2.20 Å. One Ti lies on a 6-fold site of Ga, with 6 O at 1.96 to 2.15 Å. Those two atoms are 3.18 Å apart. Its largest moments, in μB, are 0.89 on Ti.", "energy_eV": {"HSE06": -535.512}, "of_which_Kumagai_Oba_correction_eV": 0, "nearest_atoms": ["In -0.89 -0.77 -1.07", "Ti 0.89 0.77 1.07", "O 2.82 0.76 1.40", "O 0.52 2.36 2.24", "O 0.50 -0.82 2.24", "O -1.05 0.86 0.41", "O -2.93 -0.76 -1.41", "O -0.49 -2.44 -2.27", "O -0.48 0.91 -2.26", "O 1.12 -0.83 -0.31", "O 1.02 2.36 -0.36", "O -1.03 -2.39 0.41"], "next_state_found": {"method": "HSE06", "higher_by_eV": {"HSE06": 0.07}, "net_spin_μB": 1, "structure": "One In lies on a 6-fold site of Ga, with 6 O at 2.08 to 2.19 Å. One Ti lies on a 6-fold site of Ga, with 6 O at 1.97 to 2.14 Å. Those two atoms are 3.12 Å apart. Its largest moments, in μB, are 0.89 on Ti."}}], "search": {"charges_tried": [-1, 0, 1, 2, 3], "r2SCAN_relaxations_in_the_small_cell": 297, "r2SCAN_relaxations_in_the_main_cell": 12, "HSE06_relaxations": 8}, "host_crystal": {"lattice": "relaxed in r²SCAN", "primitive_cell_Å": ["0.0000 3.0389 0.0000", "-1.3883 0.0000 5.6397", "6.1273 -1.5195 0.0024"], "atoms_Å": ["Ga 0.7000 0.0000 1.6630", "Ga 4.0390 1.5195 3.9792", "Ga 3.9246 0.0000 1.0480", "Ga 0.8144 1.5195 4.5941", "O 1.1667 0.0000 3.4363", "O 3.5723 1.5195 2.2059", "O 2.0360 0.0000 0.3591", "O 2.7030 1.5195 5.2830", "O 5.0319 0.0000 4.2674", "O -0.2929 1.5195 1.3748"], "static_permittivity_in_r2SCAN_xx_yy_zz": [10.2, 10.4, 12.2], "supercells": {"small": {"atoms": 80, "nearest_image_Å": 9.5}, "main": {"atoms": 170, "nearest_image_Å": 12.6, "matrix": [[-2, -2, -1], [-4, 1, 0], [1, -1, -2]], "k_point": [0.23, -0.188, -0.083]}, "large": {"atoms": 340, "nearest_image_Å": 16.3}}}, "notes_on_the_results": {"notes_with_values_in_HSE06_unless_they_name_another_method": ["In HSE06 the host traps a hole by itself, 0.24 eV from the band's edge, so a further one that a defect holds no more than 0.05 eV deeper isn't counted."]}, "run_times": ["search of many r²SCAN relaxations, four at a time, in the small cell, 8 runs (80 atoms): 779 to 1,887 s each on 16 vCPUs (AMD EPYC).", "r²SCAN relaxation, in the main cell, 13 runs: 49 to 215 s each on 8 vCPUs (AMD EPYC).", "HSE06 band edges, in the primitive cell (10 atoms): 16 s on 32 vCPUs (AMD EPYC).", "r²SCAN band edges, in the primitive cell, 2 runs (10 atoms): 4 to 44 s each on 32 vCPUs (AMD EPYC).", "HSE06 relaxation, in the main cell, 9 runs: 6 to 19 s each on one H100.", "r²SCAN relaxation, in the large cell: 58 s on 32 vCPUs (AMD EPYC).", "r²SCAN relaxation, in the large cell, 2 runs: 7 to 9 s each on one H100.", "PBE0 relaxation, in the main cell, 4 runs: 6 to 11 s each on one H100.", "PBE0 band edges, in the primitive cell (10 atoms): 13 s on 32 vCPUs (AMD EPYC)."]}